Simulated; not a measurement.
{"formula": "CaZr4S8", "space_group": "R-3m", "property": "optical response and colour of a metal", "method": {"name": "r²SCAN", "program": "dft", "known_error": "In our tests on 21 metals, its reflectance near 633 nm missed the measured one by 4 percentage points in the median, but by 19 to 28 in copper, TiN and AuAl₂, and in an earlier test by 38 in VN."}, "notes": ["The spectrum is that of independent particles, without local fields or spin–orbit coupling. The free electrons' damping isn't calculated, but taken as 0.1 eV. The transitions between bands are smeared by 0.1 eV, and their lifetimes, which would smooth peaks and dips, are left out.", "A reflectance is a flat surface's at normal incidence, and the colour is that of its mirror reflection in daylight. They and ε are means over polarisations. The film is free-standing and has that mean ε, and the sunlight is AM1.5G. The sphere is far smaller than the wavelength, and a value for a range is a mean over photon energy.", "The lowest plasmon is taken as the first energy at which ε₁ rises through zero with an ε₂ under 2, or under 5 if that zero is sharp. The strongest peak of energy loss can lie far higher."], "values": {"unscreened_plasma_energy_of_free_electrons_eV": 2.88, "least_unscreened_plasma_energy_over_polarisations_eV": 1.29, "polarisation_of_plasmon_and_onset": "across c", "lowest_plasmon_eV": 1.35, "interband_onset_eV": null, "width_of_clear_window_above_plasmon_eV": 0.88, "reflectance_percent": {"450 nm": 36, "550 nm": 26, "633 nm": 18, "650 nm": 17}, "permittivity_at_633_nm": {"ε1": 6.2, "ε2": 0.23}, "interband_ε2": {"0.5 eV": 7.1, "0.75 eV": 1.1, "1 eV": 0.21, "1.25 eV": 0.05, "1.5 eV": 0.07, "2 eV": 0.13, "3 eV": 5.4, "5 eV": 5.2}, "colour_CIELAB": {"L*": 57, "a*": -5, "b*": -13, "C*": 14}, "sunlight_absorbed_by_an_opaque_piece_percent": 68, "daylight_through_a_10_nm_film_percent": 74, "width_of_hyperbolic_range_eV": 0.68, "absorption_of_a_small_sphere_in_water_um2_per_um3": {"400 to 700 nm": 7.6, "700 to 1350 nm": 13}, "mean_interband_ε2_from_800_to_2500_nm": 0.93}, "structure": {"cell": {"a": 7.305, "c": 19.978}, "sites": [["Ca", "3a", 0, 0, 0], ["Zr", "3b", 0, 0, 0.5], ["Zr", "9d", 0.5, 0, 0.5], ["S", "6c", 0, 0, 0.2399], ["S", "18h", 0.1655, 0.8345, 0.5757]], "relaxed_in": "r²SCAN", "starting_structure": "a guess, made by putting other elements into another crystal's structure, and relaxing or resizing it with learned potentials"}, "ground_state": {"method": "r²SCAN", "program": "dft", "energy_above_hull_meV_per_atom": 0, "magnetic_order": "none"}, "notes_on_the_results": {"notes": ["The free electrons' plasma energy is 2.88 eV (3.4 across c and 1.3 along c). The plasmon is given for light polarised across c, where the crystal conducts best. With the transitions between bands, the lowest plasmon lies at 1.35 eV, where that polarisation's ε₁ rises through zero and ε₂, with the free electrons' part, is 0.51. By axis, the lowest plasmons are: 1.35 eV across c and 0.55 eV along c.", "Up to 8 eV, the mean ε₂ of the transitions between bands has local peaks of 9.3 at 2.8 eV and 9.7 at 6.0 eV. For light polarised across c, the ε₂ of the transitions between bands is already over 1 at 0.3 eV, the lowest energy that is looked at, so no onset is given. But it falls under 1 higher up. Counting only energies below 5 eV, it stays there longest from 0.82 eV, and that stretch ends at 2.23 eV. It stays under 1 from the plasmon up to 2.23 eV, which is a clear window of 0.88 eV.", "At 633 nm, depending on the polarisation, it reflects 18% across c and 20% along c, a contrast of 2 points.", "Between 0.5 and 5 eV, a small sphere of it in water absorbs with its most prominent peak at 1.15 eV, where its cross-section for each volume is 95 μm² per μm³ and ε is −3.4 + 0.83i for the polarisation that absorbs most. The sphere's plasmon needs ε₁ near −3.5 and a small ε₂.", "From 0.62 eV to 1.30 eV the crystal is hyperbolic: ε₁ is negative for one polarisation and positive for another, and in both larger in size than ε₂. The loss matters least at 0.96 eV, where ε is −8.5 + 1.7i across c and 4.3 + 0.26i along c. Its lower end is set by the positive ε₁, and just beyond it ε is 1.1 + 1.2i along c. Its upper end is set by the negative ε₁, and just beyond it ε is −0.53 + 0.55i across c."]}, "run_times": {"this_property": ["r²SCAN single point with independent-particle optics (13 atoms, 6×6×6 k-mesh, 111 empty bands): 34 min on 4 vCPUs (AMD EPYC)."]}}